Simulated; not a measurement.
{"title": "Cl₂ splitting its Cl–Cl bond, from starts over AlCl and N, on bare AlN(10-10) (after 1 Cl₂)", "sort": "a cation's further halogenation", "process": "chemical etching, by neutral molecules or atoms in a vacuum, with no ions, light or solvent", "equation": "*AlCl + Cl₂(g) → *AlCl–Cl + Cl (on 1 Al), where Cl99 is shared with Al90", "notation": "A star marks an atom that is bound to the rest of the solid, a dot a dangling bond, and (g) one molecule or atom in the gas. A cation is written with every halogen that touches it, shared ones included, and without its other anions, so that isn't its valence.", "surface": "bare AlN(10-10). The surface had already been through *Al + *N + Cl₂(g) → *Al–Cl + *N–Cl. Each earlier step gave the lowest such product that a search found, whatever its barrier.", "molecules": ["Cl₂, chlorine"], "series": [{"series": "A molecule parts over two of the surface's atoms (the etchant: Cl₂; the proton's relay: none; the earlier steps: 1 × Cl₂ on one cation; the atoms to which its halves are drawn: a cation and N)", "what_changes": "the surface and its site", "here": "bare AlN(10-10); Al and N"}, {"series": "A molecule parts over two of the surface's atoms (the etchant: Cl₂; the proton's relay: none; the surface: bare AlN(10-10); the atoms to which its halves are drawn: Al and N; the earlier steps' gas: Cl₂)", "what_changes": "the number of earlier steps on that atom", "here": "1"}], "method": {"slab": "The slab was cut from the bulk crystal, with 4 bilayers and a bare, relaxed back. The lowest 2 are held. For this record DFT relaxed all but the 48 held atoms of the slab's 98 (Al₄₈N₄₈Cl₂), in a periodic cell of 10.56 by 9.95 Å at 118° (0.93 nm²) that is 27.5 Å high. The cell's sides and the held atoms' places were set beforehand, with our DFT code, another plane-wave PAW code.", "dft": "Plane-wave PAW DFT in VASP 6.6.1, with a cutoff of 500 eV, the Γ point alone, Gaussian smearing of 0.01 eV and a dipole correction. Each gas is one molecule in a box, at the same cutoff. The PAW datasets are VASP's Al, Cl_h and N_GW_new, whose projectors are applied in real space on slabs. Structures were converged on r²SCAN+rVV10's own forces, to 0.03 eV/Å unless a doubt says otherwise, by our optimiser, in which a learned potential only chooses the next point. Each energy is then a single point from a fresh start, with its total moment held at a whole number. Where a closed shell on a slab had orbitals that polarise easily, or a narrow gap, a start with opposed moments was tried too, and a triplet if that won, if the gap was narrow or, in r²SCAN+rVV10, if one atom had filled and empty levels close together. A molecule with a small gap was tried at other total moments. Other methods began from r²SCAN+rVV10's moments, and on a slab kept an open shell's total. The lowest state is given, and that search can miss a lower one. The values in HSE06-D3(BJ), rev-vdW-DF2 and RPBE are such single points on r²SCAN+rVV10's structures, and not those methods' own minima or saddles. RPBE has no dispersion term, so can put a state that dispersion binds, as it does a large adsorbed molecule, far too high. Short launches in RPBE start each run, seed its spins, and print the charges of r²SCAN+rVV10's orbitals, which they then hold still. Their energies and forces, of which VASP can warn, aren't used. HSE06's exact exchange is on VASP's coarser grid (PRECFOCK = Fast), which by an estimate puts about 1% of such cases off by 0.02 to 0.05 eV, or over 10% of a small value.", "search": "Paths were searched with the potential PET-MAD (PET-MAD-S 1.6, learned from r²SCAN without spin), with D3(BJ) added. From 5 choices of reacting atoms it relaxed 112 poses with the bonds half made, tried to climb from 18 of them to saddles, and drove the bonds from 10 other starts, and found 7 paths, repeats included. The choices were of these sorts: over two bonded atoms; over two atoms that aren't bonded. 3 of the lowest paths were then tried in DFT. The record gives one that runs downhill from the gas if there is one, and otherwise the lowest, preferring those without side reactions. Each saddle has a negative curvature in DFT, and was followed down on both sides. A lower path, or another reaction altogether, may exist. Any barrier between the gas and the path's start wasn't searched for in DFT. Beside those counts, a second search from 40 new starts, with another learned potential, offered DFT no further path.", "zero_point_terms": "They are harmonic, from the vibrations of 11 atoms at and around the reacting bonds, with all the others held. DFT's are from central differences of 0.03 Å, which soften the turning of an X–H, so that a free H₂'s or HF's reads up to about 200i cm⁻¹. "}, "known_errors": ["This sort of step hasn't been checked against measurements. Where 17 saddles from the same search were set against experiments, mostly for small molecules on silicon and metals, r²SCAN+rVV10's energy from the gas was off by 0.38 eV on average (70% of their mean size), and too low in 16. These checks, and any counts of repeated searches, are from calculations in our DFT code, another code. The quickest 26 of 28 steps that were searched afresh in both codes had the same sort of outcome, though in one a search found only a part of the path. Their r²SCAN+rVV10 barriers and other energies differed by a mean 0.018 eV (under 2%), and by at most 0.05 eV but for two reaction energies (0.13 and 0.28 eV), whose searches probably found different products. The other 2 weren't compared.", "In a random 44 steps with a whole barrier, a harder search from another seed moved that by a mean 0.04 eV (3%), and lowered no highest saddle by over 0.05 eV, but in two it found only a barrier 0.3 or 0.5 eV (5 or 48%) higher. Of eight with a partial or stray path, it lowered one by 1.05 eV (75% of those barriers' mean). Of 11 with no barrier, it gave a saddle in one. ", "Energies are electronic ones, extrapolated to no smearing, with no zero-point, thermal or entropy terms and no spin–orbit coupling. They hold for this slab and coverage, and the slab's size wasn't varied for this case.", "A surface that earlier steps prepared may not be in its lowest form. "], "doubts": ["In this step both of the molecule's halves form new bonds. A step in which one atom is taken and the rest escapes as a radical wasn't searched, and may be easier.", "Some of these results are doubtful; see the notes after them."], "reacting_bonds": {"mechanism_searched": "The molecule's Cl goes to Al. Its other Cl is drawn towards N, but may end elsewhere.", "site_and_mechanism": "over two atoms that aren't bonded", "bonds_to_form": ["Al85–Cl99"], "bonds_to_break": ["Cl99–Cl100"], "pairs_that_the_search_drew_together": ["N96–Cl100"]}, "outcome": "One saddle was found on the path. The path's end is barely a minimum, and would hardly last.", "values": [{"quantity": "barrier, for a later part of the step", "definition": "The energy of the saddle less that of the path's start.", "eV": {"r²SCAN+rVV10": 0.07, "HSE06-D3(BJ)": 0.06, "rev-vdW-DF2": 0.05, "RPBE": 0.02}, "agreement": "The slab's 3 methods with dispersion span 0.02 eV.", "zero_point_term_to_add_eV": {"r²SCAN+rVV10": -0.01}}, {"quantity": "saddle's energy from the gas, for a later part of the step", "definition": "The energy of the saddle less that of the reactants apart. It's negative where the saddle lies below the gas's level.", "eV": {"r²SCAN+rVV10": -3.18, "HSE06-D3(BJ)": -2.9, "rev-vdW-DF2": -2.65, "RPBE": -2.0}, "agreement": "The slab's 3 methods with dispersion agree on the sign, and span 0.53 eV, or 17% of r²SCAN+rVV10's value. RPBE, without dispersion, has the same sign as r²SCAN+rVV10.", "zero_point_term_to_add_eV": {"r²SCAN+rVV10": 0.02}}, {"quantity": "reverse barrier, for a part of the step", "definition": "The energy of the saddle less that of the path's end.", "eV": {"r²SCAN+rVV10": 0.02, "HSE06-D3(BJ)": 0.02, "rev-vdW-DF2": 0.03, "RPBE": 0.02}, "agreement": "The slab's 3 methods with dispersion span 0.01 eV.", "zero_point_term_to_add_eV": {"r²SCAN+rVV10": 0.0}}, {"quantity": "adsorption energy", "definition": "The energy of the adsorbed complex less that of the reactants apart. It's negative where the gas binds, before it reacts. Only places near the reacting sites were searched.", "eV": {"r²SCAN+rVV10": -1.12, "HSE06-D3(BJ)": -0.95, "rev-vdW-DF2": -1.1, "RPBE": -0.52}, "agreement": "The slab's 3 methods with dispersion agree on the sign, and span 0.17 eV, or 15% of r²SCAN+rVV10's value. RPBE, without dispersion, has the same sign as r²SCAN+rVV10.", "zero_point_term_to_add_eV": {"r²SCAN+rVV10": 0.03}}, {"quantity": "reaction energy", "definition": "The energy of the path's end less that of the reactants apart. It's negative where the step releases energy. The product is the minimum in which this path ends, and may not be the lowest.", "eV": {"r²SCAN+rVV10": -3.19, "HSE06-D3(BJ)": -2.92, "rev-vdW-DF2": -2.68, "RPBE": -2.03}, "agreement": "The slab's 3 methods with dispersion agree on the sign, and span 0.51 eV, or 16% of r²SCAN+rVV10's value. RPBE, without dispersion, has the same sign as r²SCAN+rVV10.", "zero_point_term_to_add_eV": {"r²SCAN+rVV10": 0.02}}], "notes": ["A separate search over sites and conformers found no product of this equation alone that lies more than 0.05 eV below this path's.", "In the potential, 4 of the 7 paths that were found reached the product with no saddle.", "No rate is given, since the barrier or the vibrations that were calculated don't support one.", "HSE06-D3(BJ)'s values, and any that build on them, are less sure for the saddle and the path's end, where r²SCAN+rVV10's gap is under 0.3 eV, since exact exchange on so few k-points can open a false gap."], "states": {"about": "All of these are r²SCAN+rVV10's, unless a key names another method. An atom's number is its place in the cell, and a bonded neighbour is any atom within about 1.3 times the sum of the covalent radii, which at a saddle can be a mere contact. Energies count from the surface before the step, with any arriving gas far away. An imaginary wavenumber is from DFT's curvature along a direction that the optimiser's model gave, so its size is roughly a lower limit. An atom's moment is that within its Voronoi cell. A slab's gap and edges are those of the whole thin slab at its k-points, surface states and underside included, so they aren't the material's own. Where a molecule has no bound empty level, its LUMO is a state of its box. The dipole is the whole cell's, and is positive where its positive end is on top. Bader's charges are from VASP's smooth valence density, in basins that critic2 found, and in tests lay up to 0.23 e from those of our DFT code (about 6% of Si's, and 10% of H's). ", "in_order": [{"state": "the surface before the step", "is": "a minimum", "bonded_neighbours_Å": {"Al85": "N79 1.87, N81 1.87, N91 1.97, Cl97 2.12", "N96": "Al90 1.77, Al74 1.80, Al77 1.83"}, "bader_charges_e": {"Al85": 2.41, "N96": -2.32}, "gap_eV": {"r²SCAN+rVV10": 2.71, "HSE06-D3(BJ)": 3.67}, "band_edges_from_the_vacuum_eV": {"r²SCAN+rVV10": {"highest_filled": -6.11, "lowest_empty": -3.4}, "HSE06-D3(BJ)": {"highest_filled": -6.66, "lowest_empty": -2.98}}, "dipole_e_Å": -0.3}, {"state": "the arriving gas", "is": "a molecule of Cl₂", "lengths_Å": {"Cl99–Cl100": 1.99}, "bonded_neighbours_Å": {"Cl99": "Cl100 1.99", "Cl100": "Cl99 1.99"}, "bader_charges_e": {"Cl99": 0.0, "Cl100": 0.0}, "homo_lumo_gap_eV": {"r²SCAN+rVV10": 3.5, "HSE06-D3(BJ)": 4.8}}, {"state": "the adsorbed complex", "is": "a minimum off the path, the lowest that was found with the gas whole, which may lie at another site", "energy_eV": -1.12, "lengths_Å": {"Cl99–Cl100": 2.19, "Cl99–Al90": 2.25, "Cl99–N96": 2.34}, "bonded_neighbours_Å": {"Al90": "N96 1.83, N79 1.84, N84 1.84, Cl99 2.25", "N96": "Al74 1.82, Al90 1.83, Al77 1.84", "Cl99": "Cl100 2.19, Al90 2.25", "Cl100": "Cl99 2.19"}, "bader_charges_e": {"Al90": 2.4, "N96": -2.04, "Cl99": -0.2, "Cl100": -0.2, "sum over the atoms from the gas": -0.4}, "gap_eV": {"r²SCAN+rVV10": 2.04, "HSE06-D3(BJ)": 2.95}, "dipole_e_Å": -0.56, "other_bonds_since_the_reactants": "Al90–Cl99 formed"}, {"state": "the path's start", "is": "a minimum", "energy_eV": -3.24, "lengths_Å": {"Al85–Cl99": 3.6, "Cl99–Cl100": 3.74, "N96–Cl100": 4.49}, "bonded_neighbours_Å": {"Al85": "N81 1.86, N79 1.87, N91 1.95, Cl97 2.27", "N96": "Al74 1.79, Al77 1.80, Al90 1.82", "Cl99": "Al90 2.17", "Cl100": "Al88 2.13"}, "bader_charges_e": {"Al85": 2.4, "N96": -2.32, "Cl99": -0.76, "Cl100": -0.79, "sum over the atoms from the gas": -1.55}, "moments_muB": {"cell": 2.0, "N94": 0.83, "N95": 0.76}, "gap_eV": {"r²SCAN+rVV10": 0.59, "HSE06-D3(BJ)": 1.54}, "dipole_e_Å": -0.59, "other_bonds_since_the_reactants": "Al87–Cl97, Al88–Cl100 and Al90–Cl99 formed"}, {"state": "the saddle", "is": "a saddle", "energy_eV": -3.18, "lengths_Å": {"Al85–Cl99": 2.87, "Cl99–Cl100": 4.16, "N96–Cl100": 4.42}, "angles_deg": {"Cl100–Cl99–Al85": 140}, "bonded_neighbours_Å": {"Al85": "N81 1.89, N79 1.89, N91 1.96, Cl97 2.36", "N96": "Al74 1.79, Al77 1.79, Al90 1.82", "Cl99": "Al90 2.22", "Cl100": "Al88 2.12"}, "bader_charges_e": {"Al85": 2.41, "N96": -2.32, "Cl99": -0.81, "Cl100": -0.8, "sum over the atoms from the gas": -1.61}, "moments_muB": {"cell": 2.0, "N94": 0.83, "N95": 0.8}, "gap_eV": {"r²SCAN+rVV10": 0.29, "HSE06-D3(BJ)": 1.26}, "dipole_e_Å": -0.57, "other_bonds_since_the_reactants": "Al87–Cl97, Al88–Cl100 and Al90–Cl99 formed"}, {"state": "the path's end", "is": "a minimum", "energy_eV": -3.19, "lengths_Å": {"Al85–Cl99": 2.48, "Cl99–Cl100": 4.47, "N96–Cl100": 4.38}, "bonded_neighbours_Å": {"Al85": "N81 1.91, N79 1.91, N91 1.98, Cl99 2.48, Cl97 2.50", "N96": "Al74 1.79, Al77 1.80, Al90 1.81", "Cl99": "Al90 2.33, Al85 2.48", "Cl100": "Al88 2.13"}, "bader_charges_e": {"Al85": 2.42, "N96": -2.32, "Cl99": -0.83, "Cl100": -0.8, "sum over the atoms from the gas": -1.63}, "moments_muB": {"cell": 2.0, "N94": 0.83, "N95": 0.8}, "gap_eV": {"r²SCAN+rVV10": 0.17, "HSE06-D3(BJ)": 1.12}, "dipole_e_Å": -0.54, "other_bonds_since_the_reactants": "Al87–Cl97, Al88–Cl100 and Al90–Cl99 formed"}]}, "structures": {"about": "Positions in Å of the reacting groups and the atoms that hold them, with the vacuum along +z. The minima and saddles are r²SCAN+rVV10's. The slab is periodic in its plane, so two bonded atoms may be printed a cell apart.", "the path's start": "Al74 -4.74 8.71 14.01; Al77 -7.36 7.32 14.04; N79 -3.20 6.12 14.06; N81 -0.52 7.50 13.90; Al85 -2.05 7.31 14.93; Al88 -7.61 4.35 14.92; Al90 -4.90 5.92 14.95; N91 -3.04 8.99 14.84; N96 -5.77 7.52 14.86; Cl97 -0.75 7.69 16.77; Cl99 -4.19 5.13 16.84; Cl100 -7.79 4.15 17.03", "the saddle": "Al74 -4.72 8.72 13.99; Al77 -7.38 7.32 14.03; N79 -3.20 6.11 14.00; N81 -0.56 7.49 13.93; Al85 -2.08 7.26 15.01; Al88 -7.59 4.36 14.93; Al90 -4.87 5.99 14.93; N91 -3.03 8.97 14.87; N96 -5.80 7.56 14.83; Cl97 -0.59 7.76 16.77; Cl99 -3.80 5.90 16.87; Cl100 -7.58 4.18 17.05", "the path's end": "Al74 -4.72 8.72 13.99; Al77 -7.38 7.32 14.03; N79 -3.20 6.10 13.97; N81 -0.58 7.49 13.96; Al85 -2.11 7.23 15.07; Al88 -7.58 4.36 14.93; Al90 -4.85 6.01 14.89; N91 -3.03 8.97 14.88; N96 -5.79 7.56 14.83; Cl97 -0.42 7.83 16.80; Cl99 -3.53 6.19 16.80; Cl100 -7.52 4.20 17.05"}, "notes_on_the_results": {"doubts": ["At the path's start Cl99–Cl100 parted already. No saddle was located for that, and one may lie higher.", "The total spin changes between the reactants apart and the path's start. The crossing between the spin states wasn't calculated, and may lie higher or slow the step."]}, "run_times": ["search for the lowest product with the learned potential PET-MAD and D3(BJ), 2 runs (98 to 100 atoms): 204 to 328 s each on 16 vCPUs (AMD EPYC).", "r²SCAN+rVV10 relaxation in VASP, with the learned potential PET-MAD choosing the steps (96 atoms): 227 s on 16 vCPUs (AMD EPYC).", "r²SCAN+rVV10 single point in VASP, after a rough start in RPBE, 11 runs (96 to 100 atoms): 160 to 4,597 s each on 32 vCPUs (AMD EPYC, Intel Xeon).", "r²SCAN+rVV10 relaxation of a molecule in VASP, with the learned potential PET-MAD choosing the steps (2 atoms): 92 s on 8 vCPUs (AMD EPYC).", "r²SCAN+rVV10 single point of a molecule in VASP, after a rough start in RPBE (2 atoms): 130 s on 8 vCPUs (AMD EPYC).", "r²SCAN+rVV10 relaxation in VASP, with the learned potential PET-MAD choosing the steps, 5 runs (98 to 100 atoms): 192 to 517 s each on 32 vCPUs (AMD EPYC, Intel Xeon).", "relaxations with the learned potential PET-MAD and D3(BJ) (98 atoms): 157 s on 8 vCPUs (AMD EPYC).", "search for the step's paths with the learned potential PET-MAD and D3(BJ) (100 atoms): 3,220 s on 16 vCPUs (AMD EPYC).", "starts for a second search with the learned potential PET-MAD and D3(BJ) (100 atoms): 341 s on 8 vCPUs (AMD EPYC).", "searches for saddles and their ends with a learned potential, and not DFT (100 atoms): 141 s on one shared H100.", "r²SCAN+rVV10 search for saddles and their ends in VASP, with the learned potential PET-MAD choosing the steps, 2 runs (100 atoms): 6,398 to 29,096 s each on 32 vCPUs (AMD EPYC, Intel Xeon).", "rev-vdW-DF2 single point of a molecule in VASP, after a rough start in RPBE (2 atoms): 137 s on 8 vCPUs (AMD EPYC).", "RPBE single point of a molecule in VASP, after a rough start in RPBE (2 atoms): 50 s on 8 vCPUs (AMD EPYC).", "HSE06-D3(BJ) single point of a molecule in VASP, after a rough start in RPBE (2 atoms): 31 s on 8 vCPUs (AMD EPYC).", "rev-vdW-DF2 single point in VASP, after a rough start in RPBE, 5 runs (98 to 100 atoms): 133 to 808 s each on 16 vCPUs (AMD EPYC, Intel Xeon).", "RPBE single point in VASP, after a rough start in RPBE, 5 runs (98 to 100 atoms): 237 to 630 s each on 16 vCPUs (AMD EPYC, Intel Xeon).", "HSE06-D3(BJ) single point in VASP, after a rough start in RPBE, 5 runs (98 to 100 atoms): 184 to 2,916 s each on 32 vCPUs (AMD EPYC, Intel Xeon).", "r²SCAN+rVV10 force constants by finite differences in VASP, 5 runs (98 to 100 atoms): 1,583 to 6,493 s each on 32 vCPUs (AMD EPYC, Intel Xeon).", "r²SCAN+rVV10 force constants by finite differences in VASP (2 atoms): 271 s on 8 vCPUs (AMD EPYC)."]}